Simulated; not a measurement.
{"formula": "La10OSe14", "space_group": "I4_1/acd", "property": "a calculation that gave no result", "of": "the band gap in LAK, TASK, mTASK or HLE17, semilocal stand-ins for a hybrid", "method": {"name": "a meta-GGA made for gaps, starting from the crystal as relaxed in r²SCAN+rVV10", "program": "VASP 6.6.1", "settings": {"functional": "LAK"}, "in_general": "Each meta-GGA is self-consistent on the ground state's structure and magnetic order, without spin–orbit coupling. Against measured gaps, our mean signed errors for s–p semiconductors and for insulators over 4.5 eV were: TASK +0.1 and −0.5 eV, mTASK +0.4 and +0.5, LAK −0.2 and −2.4, HLE17 −0.3 and −1.7, and r²SCAN −0.6 and −2.5. All were low for oxides with empty d shells, and TASK averaged −0.7 in oxides and fluorides. VASP gives the levels, and our own scripts find the band edges. Any check in GPAW calls Libxc through a wrapper of our own for LAK and HLE17, and makes some of its PAW files afresh."}, "notes": ["Its times may leave out other runs that it had begun."], "structure": {"origin_choice": 2, "cell": {"a": 15.925, "c": 21.052}, "sites": [["La", "16f", 0.1336, 0.3836, 0.125], ["La", "32g", 0.0049, 0.3795, 0.31], ["La", "32g", 0.1298, 0.0273, 0.0472], ["O", "8a", 0, 0.25, 0.375], ["Se", "16e", 0.3545, 0, 0.25], ["Se", "32g", 0.0223, 0.1186, 0.5013], ["Se", "32g", 0.0387, 0.0713, 0.1719], ["Se", "32g", 0.1575, 0.071, 0.9073]], "relaxed_in": "r²SCAN+rVV10", "starting_structure": "a measured one from the Crystallography Open Database"}, "notes_on_the_results": {"notes": ["It was stopped before it finished."]}, "run_times": {"this_calculation": ["VASP, LAK ground state and band-edge search, unfinished (100 atoms, 4 k-points): 20 h on 60 vCPUs (AMD EPYC)."]}}